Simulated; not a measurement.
{"formula": "La3NiSn2", "space_group": "Pnma", "property": "orbital make-up of the electronic states", "method": {"name": "r²SCAN, with Löwdin's projections of the states", "program": "our DFT code", "known_error": "In our tests on 61 crystals, our DFT code and VASP agreed within 0.05 eV on a centre and 1 point on a share nine times in ten, but another choice of orbitals often changes a share by 10 to 60% of itself, and typically moves a centre by 0.1 eV, or by 0.3 for an early metal's d and 0.7 for a metal's p."}, "notes": ["Our DFT code projects the states on free atoms' orbitals, made orthogonal by Löwdin's method, and our own script averages over energy, so counts and shares are approximate.", "A shell's centre is the mean energy of the middle 80% of its filled states, over all its element's atoms, and its marks are the means around their 10% and 90% points. Its count includes its share of the bonds, so a formally empty shell has one too.", "Energies are from the Fermi level, and states are counted down to −12 eV, or −17 for La 5d, Sn 5s and Sn 5p. A shell may have gaps between its marks, so its centre is a mean and needn't be a level. Weight in a distant band can pull a mark far out, and the centre too.", "Densities of states are of both spins, and are converged to about 5%, except beside narrow peaks and in dips. Those at the Fermi level are averaged over about 0.1 eV, so beside a steep edge they take in its tail.", "The rest of the states lies in shells that aren't named, such as most elements' outer s, or in no orbital, as between the atoms. Most metals' empty p shells aren't projected on, so their neighbours' counts and shares take in part of that weight.", "The d shell of La is wide enough to take in part of the neighbours' states, so its weight in the filled states and at the Fermi level can be too high.", "The f shell of La is empty in the free atom, so its count is mixed in from other states, and its weight in the filled states and at the Fermi level depends much on the projection.", "These states are calculated without spin–orbit coupling, which would split Sn 5p.", "The remaining notes are on the crystal's structure and ground state.", "r²SCAN can give a metal moments that are too large, or that the real one lacks, and can choose the wrong order."], "caution": "The crystal's structure or ground state is in some doubt; see the notes after the results.", "values": {"filled_shells": {"La 5d": {"electrons_per_atom": 2.1, "centre_eV": -1.73, "lower_mark_eV": -5.4, "upper_mark_eV": -0.4}, "La 4f": {"electrons_per_atom": 0.1, "centre_eV": -1.2, "lower_mark_eV": -3.3, "upper_mark_eV": -0.3}, "Ni 3d": {"electrons_per_atom": 8.9, "centre_eV": -1.63, "lower_mark_eV": -2.3, "upper_mark_eV": -0.8}, "Sn 5s": {"electrons_per_atom": 1.3, "centre_eV": -7.12, "lower_mark_eV": -7.6, "upper_mark_eV": -5.7}, "Sn 5p": {"electrons_per_atom": 3.0, "centre_eV": -1.72, "lower_mark_eV": -3.2, "upper_mark_eV": -0.6}}, "states_at_the_fermi_level_per_eV_per_atom": 0.37, "mean_states_per_eV_per_atom_in_ranges_from_the_fermi_level": {"−1.5 to 0 eV": 1.06, "−0.3 to 0 eV": 0.59, "0 to 0.3 eV": 0.52, "0 to 1.5 eV": 0.86}, "shares_at_the_fermi_level_percent": {"La 5d": 55, "Sn 5p": 18, "Ni 3d": 10, "La 4f": 5, "Sn 5s": 1, "the rest": 11}, "states_at_the_fermi_level_per_eV_per_atom_of_its_element": {"La 5d": 0.4, "La 4f": 0.04, "Ni 3d": 0.22, "Sn 5s": 0.006, "Sn 5p": 0.2}}, "structure": {"cell": {"a": 12.666, "b": 4.572, "c": 12.406}, "sites": [["La", "4c", 0.0608, 0.25, 0.1269], ["La", "4c", 0.2272, 0.25, 0.7995], ["La", "4c", 0.3842, 0.25, 0.0511], ["Ni", "4c", 0.1246, 0.25, 0.3634], ["Sn", "4c", 0.3007, 0.25, 0.4927], ["Sn", "4c", 0.4828, 0.25, 0.8086]], "relaxed_in": "r²SCAN", "starting_structure": "a calculated one from the Alexandria database"}, "ground_state": {"method": "r²SCAN", "program": "our DFT code", "energy_above_hull_meV_per_atom": 24, "magnetic_order": "ferromagnetic", "kind_of_order_is_decided_in_this_method": false}, "notes_on_the_results": {"notes": ["Within 1.5 eV of the Fermi level the density of states, per eV and atom and averaged over about 0.1 eV, is highest (1.58) at −1.00 eV. It stays above half of that from −2.58 to −0.53 eV, which reaches beyond those 1.5 eV. Within 1.5 eV of the Fermi level it is lowest (0.34) at +0.05 eV.", "The remaining notes are on the crystal's structure and ground state.", "The magnetic order is undecided, since a rougher run with opposed spins, which are slight within the atomic spheres, ended near or below parallel spins and wasn't followed up."]}, "run_times": {"this_property": ["Our DFT code, r²SCAN single point with density of states (24 atoms, 72 k-points, 504-point k-mesh for the density of states, spin-polarised): 7.9 min on 16 vCPUs (Intel Xeon)."]}}